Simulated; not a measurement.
{"formula": "K2GeSe3", "space_group": "P-1", "property": "point defect", "of": {"defect": "Se vacancy", "site": ["Se", "2i", 0.3708, 0.8132, 0.921]}, "method": {"name": "r²SCAN+rVV10 supercell at one k-point, searched from several starting structures in PBEsol, corrected for its size, and set against HSE06's band edges", "program": "VASP 6.6.1, with our DFT code for the band edges and the permittivity, and pydefect 0.10.1 for the correction", "known_error": "Seven anion vacancies' levels were 0.6 eV from measured ones on average; formation energies were 0.5 eV off for Schottky and Frenkel pairs, nearly all in halides, and a like calculation of neutral oxygen vacancies was 0.8 eV off."}, "notes": ["The remaining notes are on the crystal's structure and ground state.", "The gap in r²SCAN+rVV10 is typically 20 to 30% too narrow, by our tests."], "caution": "Some of these results are doubtful; see the notes after them.", "structure": {"cell": {"a": 6.811, "b": 7.371, "c": 8.497, "alpha": 74.47, "beta": 72.64, "gamma": 66.77}, "sites": [["K", "2i", 0.1004, 0.2023, 0.1176], ["K", "2i", 0.3563, 0.5368, 0.3146], ["Ge", "2i", 0.3594, 0.0596, 0.6872], ["Se", "2i", 0.1564, 0.3874, 0.716], ["Se", "2i", 0.2761, 0.9552, 0.4705], ["Se", "2i", 0.3708, 0.8132, 0.921]], "relaxed_in": "r²SCAN+rVV10", "starting_structure": "a calculated one from the Materials Project"}, "values": {"host_band_gap_eV": 2.67, "stable_charges": [2, 1, 0], "further_charges_may_be_stable": true, "transition_levels": [{"charges": "+2/+1", "above_valence_band_eV": 0.2, "below_conduction_band_eV": 2.47}, {"charges": "+1/0", "above_valence_band_eV": 0.66, "below_conduction_band_eV": 2.01}], "formation_energy_with_fermi_level_at_valence_band_top_eV": {"+2": 0.14, "+1": 0.34, "0": 0.99}, "formation_energy_with_fermi_level_in_mid_gap_eV": 0.99, "growth_for_these_energies": {"favours_the_defect": "most", "chemical_potentials_from_elements_at_0_K_eV": {"Se": -0.5}, "in_equilibrium_with": ["solid K₄Ge₂Se₅ (structure by analogy)"]}, "opposite_growth": {"chemical_potentials_from_elements_at_0_K_eV": {"Se": -0.13}, "in_equilibrium_with": ["solid K₂GeSe₄ from the Materials Project"], "adds_to_formation_energy_eV": 0.37}, "unpaired_electrons": {"+2": 0, "+1": 1, "0": 0}, "capture_of_a_carrier": {"charge_before": 1, "captures": "electron", "zero_phonon_line_eV": 2.01, "relaxation_energy_eV": 0.76, "mean_phonon_energy_meV": 24, "huang_rhys_factor": 31.7, "classical_barrier_to_nonradiative_capture_eV": 0.51, "emission_peak_if_radiative_eV": 1.25, "emission_width_at_300_K_eV": 0.48}}, "ground_state": {"method": "r²SCAN+rVV10", "program": "our DFT code", "energy_above_hull_meV_per_atom": 0, "magnetic_order": "none"}, "notes_on_the_results": {"notes": ["Charges from +2 to 0 were calculated, in a supercell of 48 atoms whose images lie 11.6 Å apart. There, at one mean-value k-point, away from Γ, VASP relaxed seven defect structures with PBEsol, and then, with r²SCAN+rVV10, the best at each charge that the defect held. A relaxation stops, often at its first step in the second functional, once it is predicted to gain under 4 meV more in the first or 8 meV in the second, and that gain is counted. One that runs out of steps may have up to 50 meV left. The size correction (after Kumagai and Oba) uses a static permittivity of 6.7 to 8.1 by axis. Of three sites it is on the one that is lowest at a charge of +2, by 0.03 and 0.28 eV in PBEsol. Its other charges were started only there, and on another site its levels may differ.", "Aligned by the mean electrostatic potential, HSE06's valence-band top lies 0.32 eV below r²SCAN+rVV10's, and its conduction-band bottom 0.32 eV above r²SCAN+rVV10's, whose gap is 2.03 eV with the supercell's settings. Unless it is said below, a deep level stays put while those edges move, so its depth changes by that edge's shift.", "At a charge of +2, its nearest Ge (at first 2.30 Å away) moves about 0.7 Å outwards. At a charge of +1, with one unpaired electron and 91% of the atoms' spin on one Ge and three Se, its nearest Ge (at first 2.30 Å away) moves about 0.05 Å outwards. At a charge of 0, its nearest Ge (at first 2.30 Å away) moves about 0.3 Å inwards.", "At a charge of +1 the defect can capture an electron from the conduction-band bottom, which frees 2.01 eV. The atoms then move, by 4.3 amu^½ Å in mass-weighted distance, and give 0.76 eV to phonons, so the emission peaks at 1.25 eV. Of that relaxation, 0.17 eV is the correction for the cell's size, mostly for the ions' polarisation beyond it. The motion and its forces are only those within the cell. By the forces that set off that motion, the phonons' mean energy is 24 meV, and so the Huang–Rhys factor is 32. That makes the band 0.32 eV wide at half its height in the cold, and 0.48 eV at 300 K. The two states' parabolas cross 0.51 eV up, which is the classical barrier to capture without light. Any error in HSE06's gap passes into these energies. Stiff modes rule the phonons' mean energy, so the Huang–Rhys factor is a lower bound. The electron is taken from its band's edge, though by this method it first traps itself in this crystal, by 0.30 eV, which would lower the zero-phonon line by as much. In our tests in GaN, this method's emission peaks were 0.15 to 0.9 eV too low.", "No run was made at a negative charge, since the search stops where PBEsol shows no level of the defect's own for more electrons, so such a state isn't ruled out. That near the valence-band top, and at so high a charge, (+2/+1) may not lie in the gap at all, given the error of the correction for the cell's size.", "A separate search, for the crystal's doping limits, found this defect lower, with a formation energy at the valence-band top of 3.50 eV at a charge of −1 and 5.91 eV at −2, though perhaps on another site. So a stable charge or a level may be missing or wrong here.", "The level (+2/+1) lies inside r²SCAN's own valence band, and would leave the gap if it moved with that edge to HSE06's. By this method, the last hole at a charge of +2 is bound hardly more deeply, if at all, than one that traps itself in the perfect crystal, which gains 0.38 eV with its self-interaction avoided. So it may belong or pass to the host, and that charge may not be stable. HSE06 often makes so wide a gap too narrow, by a few tenths of an eV or, in the widest, by over 2 eV, so levels may lie further from one edge or both than is given, and one just inside the true gap may be missed. The edges' error also passes into the formation energies of charged states, and of those with a shallow or localised carrier."]}, "run_times": {"this_property": ["Our DFT code, r²SCAN single point, 2 runs (12 atoms): 11 s (36 k-points) and 33 s (120 k-points) on 4 vCPUs (Intel Xeon 6975P-C).", "Our DFT code, r²SCAN single point with band energies, 2 runs (12 atoms): 13 s (60 k-points, bands at 4 k-points) and 25 s (36 k-points, bands at 106 k-points) on 4 vCPUs.", "Our DFT code, r²SCAN single point with band energies, 2 runs (12 atoms, 36 k-points): 9 s (bands at 45 k-points) and 24 s (bands at 53 k-points) on 16 vCPUs (AMD EPYC).", "Our DFT code, HSE06 single point with band energies (12 atoms, 36 k-points, bands at 3 k-points): 1.9 min on 32 vCPUs (AMD EPYC).", "Our DFT code, r²SCAN DFPT Γ-point phonons, permittivity and Born charges with their ground state (12 atoms, 48 k-points, further k-points of its own for the field's response): 46 s on 16 vCPUs (AMD EPYC).", "pydefect, finite-size charge corrections, 9 runs: 2 to 3 s each on 4 vCPUs (AMD EPYC), summing to 22 s.", "Its runs, timed or not, include those on the perfect crystal, and any on an element, but not those behind its hull of competing phases."]}}